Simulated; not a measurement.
{"formula": "Ba2LaAuO6", "space_group": "Fm-3m", "property": "lattice thermal conductivity", "of": {"temperature_K": 300}, "method": {"name": "harmonic phonons by finite displacements in r²SCAN", "program": "Our DFT code for the forces and phonopy 4.13 for the interpolation, with our own scripts for the force constants and sums", "known_error": "In our tests of r²SCAN, 11 of 136 crystals with a measured structure had an imaginary mode, and in 7 crystals whose lowest mode was at 20i to 73i cm⁻¹, VASP's lay within 9 cm⁻¹ of it."}, "notes": ["The values leave out spin–orbit coupling.", "The remaining notes are on the crystal's structure and ground state.", "In our tests on compounds of Rh, Ir, Pd, Pt or Au with oxygen or a halogen, the gap in r²SCAN was typically 30 to 50% narrower than HSE06's, which may itself be too wide."], "caution": "Some of these results are doubtful; see the notes after them.", "structure": {"cell": {"a": 8.601}, "sites": [["Ba", "8c", 0.25, 0.25, 0.25], ["La", "4a", 0, 0, 0], ["Au", "4b", 0.5, 0.5, 0.5], ["O", "24e", 0.2683, 0, 0]], "relaxed_in": "r²SCAN", "starting_structure": "a calculated one from the Open Quantum Materials Database"}, "values": {"conductivity_W_per_m_K": null}, "ground_state": {"method": "r²SCAN", "program": "our DFT code", "energy_above_hull_meV_per_atom": 14, "magnetic_order": "none"}, "notes_on_the_results": {"notes": ["No conductivity was calculated, since the Boltzmann equation needs every phonon to be real.", "There are imaginary modes at 2 of the 3 wavevectors that were calculated. The lowest calculated mode is 74i cm⁻¹ at Γ. It has 100% of its kinetic energy on O. O moves furthest. So the crystal would distort at 0 K, unless zero-point motion prevents it. Heat can make such a structure stable, which harmonic phonons can't show."]}, "run_times": {"this_property": ["Our DFT code, r²SCAN single point (10 atoms, 6×6×6 k-mesh): 8 s on 4 vCPUs (AMD EPYC).", "Our DFT code, r²SCAN single point, 12 runs: from 10 s (10 atoms, 6×6×6 k-mesh) to 22 s (20 atoms, 108 k-points) on 16 vCPUs (AMD EPYC), summing to 3.2 min.", "Our DFT code, r²SCAN DFPT permittivity and Born charges with their ground state (10 atoms, 5×5×5 k-mesh, 7×7×7 k-mesh for the density and further k-points of its own for the field's response): 38 s on 4 vCPUs (AMD EPYC).", "phonopy, phonon spectrum and thermal properties from given force constants (10 atoms): 2 s on 4 vCPUs (AMD EPYC).", "phonopy, phonon density of states from given force constants (10 atoms): 2 s on 4 vCPUs (AMD EPYC).", "Together these used 55 vCPU-minutes."]}}